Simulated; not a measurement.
{"formula": "Cu10Co4MnSn5S20", "space_group": "I-4", "property": "Bader charges", "method": {"name": "r²SCAN, with Bader's analysis of the density", "program": "our DFT code", "known_error": "In our tests on over 100 crystals, our DFT code's and VASP's mean charges of an element differed by 0.01 e in the median, and by about 0.3 e at most, in perchlorates, where our DFT code's match a calculation with all the electrons."}, "notes": ["Sites are numbered by element in the order of the structure's list, and are given only where an element's atoms differ by 0.05 e or more.", "A Bader charge is not an oxidation state: in a salt it's usually smaller, and in an alloy it also counts how the atoms share the space.", "Our own script averages the atoms' charges, and gives any maximum of the density on a bond between two like atoms of a non-metal or metalloid to those atoms.", "The values leave out spin–orbit coupling.", "The remaining notes are on the crystal's structure and ground state.", "r²SCAN can choose the wrong magnetic order, or give one to a crystal that really has none."], "caution": "The crystal's structure or ground state is in some doubt; see the notes after the results.", "values": {"mean_charges_e": {"Cu": 0.55, "Co": 0.89, "Mn": 1.2, "Sn": 1.51, "S": -0.89}, "charges_of_unlike_sites_e": {"S1": -0.95, "S2": -0.87, "S3": -0.87, "S4": -0.87, "S5": -0.87}, "mean_basin_volumes_Å3": {"Cu": 13.8, "Co": 12.9, "Mn": 13.7, "Sn": 18.6, "S": 24.4}}, "structure": {"cell": {"a": 5.385, "c": 54.029}, "sites": [["Cu", "2a", 0, 0, 0], ["Cu", "2c", 0, 0.5, 0.25], ["Cu", "4e", 0, 0, 0.2003], ["Cu", "4e", 0, 0, 0.3987], ["Cu", "4f", 0, 0.5, 0.0515], ["Cu", "4f", 0, 0.5, 0.6507], ["Co", "4e", 0, 0, 0.101], ["Co", "4e", 0, 0, 0.2996], ["Mn", "2b", 0, 0, 0.5], ["Sn", "2d", 0, 0.5, 0.75], ["Sn", "4f", 0, 0.5, 0.1507], ["Sn", "4f", 0, 0.5, 0.5514], ["S", "8g", 0.2309, 0.2535, 0.0254], ["S", "8g", 0.2371, 0.7391, 0.2761], ["S", "8g", 0.2369, 0.7392, 0.6768], ["S", "8g", 0.2367, 0.7397, 0.8754], ["S", "8g", 0.2384, 0.7383, 0.0776]], "relaxed_in": "r²SCAN", "starting_structure": "a calculated one from the Materials Project"}, "ground_state": {"method": "r²SCAN", "program": "our DFT code", "energy_above_hull_meV_per_atom": 0, "magnetic_order": "antiferromagnetic"}, "notes_on_the_results": {"notes": ["The remaining notes are on the crystal's structure and ground state.", "Without a U, the gap in r²SCAN of a compound with moments on an open d shell can be several times too narrow."]}, "run_times": {"this_property": ["Our DFT code, r²SCAN single point with Bader charges (80 atoms, 50 k-points, spin-polarised): 31 min on 16 vCPUs (AMD EPYC)."]}}